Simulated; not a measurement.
{"formula": "AgAlTe2", "space_group": "I-42d", "property": "point defect", "of": {"defect": "F on Te's site"}, "method": {"name": "r²SCAN+rVV10 supercell at one k-point, searched from several starting structures in PBEsol, corrected for its size, and set against HSE06's band edges", "program": "VASP 6.6.1, with our DFT code for the band edges and the permittivity, and pydefect 0.10.1 for the correction", "known_error": "Twenty donors' levels were 0.15 eV from measured ones on average, but the seven deeper than 0.1 eV were 0.4 off and the worst 1.4; formation energies were 0.5 eV off for Schottky and Frenkel pairs, nearly all in halides, and a like calculation of neutral oxygen vacancies was 0.8 eV off."}, "notes": ["Charges from +1 to −3 were calculated, in a supercell of 48 atoms whose images lie 11.7 Å apart. There, at one mean-value k-point, away from Γ, VASP relaxed 16 defect structures with PBEsol, and then, with r²SCAN+rVV10, the best at each charge that the defect held. A relaxation stops, often at its first step in the second functional, once it is predicted to gain under 4 meV more in the first or 8 meV in the second, and that gain is counted. One that runs out of steps may have up to 50 meV left. The size correction (after Kumagai and Oba) uses a static permittivity of 9.3 to 9.4 by axis.", "F₂ is taken as no richer than at 1000 K and 1 bar, and all else is at 0 K.", "The remaining notes are on the crystal's structure and ground state.", "r²SCAN+rVV10 puts Cu's and Ag's filled d levels too high, so such a compound's gap is typically 0.6 to 1.1 eV too narrow, and can close.", "With spin–orbit coupling a gap in r²SCAN+rVV10 is usually too narrow, so it needn't be nearer the real one than the gap without."], "caution": "Some of these results are doubtful; see the notes after them.", "values": {"host_band_gap_eV": 2.12, "stable_charges": [1, -1], "transition_levels": [{"charges": "+1/-1", "above_valence_band_eV": 0.95, "below_conduction_band_eV": 1.16}], "formation_energy_with_fermi_level_at_valence_band_top_eV": {"+1": 1.49, "0": 2.95, "-1": 3.4, "-2": 5.73, "-3": 8.41}, "formation_energy_with_fermi_level_in_mid_gap_eV": 2.35, "growth_for_these_energies": {"favours_the_defect": "most", "chemical_potentials_from_elements_at_0_K_eV": {"F": -5.05, "Te": -0.56}, "in_equilibrium_with": ["elemental Ag", "solid AlF₃ from the Materials Project", "solid Al₂Te₃ from the Materials Project"]}, "capture_of_a_carrier": {"charge_before": 0, "captures": "hole", "zero_phonon_line_eV": 1.45, "relaxation_energy_eV": 0.69, "mean_phonon_energy_meV": 23, "huang_rhys_factor": 29.7, "classical_barrier_to_nonradiative_capture_eV": 0.21, "emission_peak_if_radiative_eV": 0.76, "emission_width_at_300_K_eV": 0.46}}, "structure": {"cell": {"a": 6.344, "c": 12.019}, "sites": [["Ag", "4a", 0, 0, 0], ["Al", "4b", 0, 0, 0.5], ["Te", "8d", 0.2706, 0.25, 0.125]], "relaxed_in": "r²SCAN+rVV10", "starting_structure": "a measured one from the Crystallography Open Database"}, "ground_state": {"method": "r²SCAN+rVV10", "program": "our DFT code", "energy_above_hull_meV_per_atom": 0, "magnetic_order": "none"}, "notes_on_the_results": {"notes": ["Aligned by the mean electrostatic potential, HSE06's valence-band top lies 0.31 eV below r²SCAN+rVV10's, and its conduction-band bottom 0.10 eV above r²SCAN+rVV10's, whose gap is 1.70 eV with the supercell's settings. These values leave out spin–orbit coupling, which narrows the ground state's gap by 0.16 eV. Unless it is said below, a deep level stays put while those edges move, so its depth changes by that edge's shift.", "The level (+1/−1) takes more than one electron at once (negative U), and there the charge 0 lies 0.50 eV higher.", "At a charge of +1, it has 2 Al at 1.89 Å, where Te had 2 Al at 2.62 Å and 2 Ag at 2.78 Å, and lies 1.2 Å off the site, and 2 Ag atoms have moved 0.7 Å away from the defect's site. At a charge of −1, it has 2 Al at 1.76 to 1.97 Å, where Te had 2 Al at 2.62 Å and 2 Ag at 2.78 Å, and lies 1.6 Å off the site, and one Ag atom has moved 1.3 Å towards the defect's site.", "At a charge of −3 it or the atoms near it can rearrange, but the best such structure that was found misses being stable by 0.78 eV where it comes nearest: it has 1 Al at 1.72 Å and 1 Ag at 2.49 Å, where Te had 2 Al at 2.62 Å and 2 Ag at 2.78 Å, and lies 1.6 Å off the site, and one Al atom has moved 2.6 Å towards the defect's site.", "At a charge of 0 the defect can capture a hole from the valence-band top, which frees 1.45 eV. The atoms then move, by 7.9 amu^½ Å in mass-weighted distance, and give 0.69 eV to phonons, so the emission peaks at 0.76 eV. Of that relaxation, 0.04 eV is the correction for the cell's size, mostly for the ions' polarisation beyond it. The motion and its forces are only those within the cell. By the forces that set off that motion, the phonons' mean energy is 23 meV, and so the Huang–Rhys factor is 30. That makes the band 0.30 eV wide at half its height in the cold, and 0.46 eV at 300 K. The two states' parabolas cross 0.21 eV up, which is the classical barrier to capture without light. Any error in HSE06's gap passes into these energies. This capture is at the level (+1/0), 1.45 eV above the valence-band top and 0.66 eV below the conduction-band bottom. That isn't among the levels above, since the state at a charge of 0 misses being stable by 0.50 eV where it comes nearest. In that state, with one unpaired electron and 57% of the atoms' spin on one Al and one Te, it has 2 Al at 1.78 to 2.00 Å, where Te had 2 Al at 2.62 Å and 2 Ag at 2.78 Å, and lies 1.2 Å off the site. Stiff modes rule the phonons' mean energy, so the Huang–Rhys factor is a lower bound. In our tests in GaN, this method's emission peaks were 0.15 to 0.9 eV too low.", "The size correction reaches 2.0 eV, so the energy at a charge of −3 is less sure. Only the nearest neighbours are listed, so longer bonds may be left out."]}, "run_times": {"this_property": ["Our DFT code, r²SCAN single point, 2 runs (8 atoms): 4 s (36 k-points) and 7 s (147 k-points) on 4 vCPUs (AMD EPYC).", "Our DFT code, r²SCAN single point with band energies, 3 runs (8 atoms): from 6 s (36 k-points, bands at 3 k-points) to 15 s (36 k-points, bands at 49 k-points) on 4 vCPUs (AMD EPYC), summing to 27 s.", "Our DFT code, HSE06 single point with band energies (8 atoms, 75 k-points, bands at 4 k-points): 1.8 min on 16 vCPUs (AMD EPYC).", "Our DFT code, r²SCAN DFPT Γ-point phonons, permittivity and Born charges with their ground state (8 atoms, 75 k-points, 6×6×6 k-mesh for the density and further k-points of its own for the field's response): 60 s on 16 vCPUs (AMD EPYC).", "pydefect, finite-size charge corrections, 19 runs: 2 to 3 s each on 4 vCPUs (Intel Xeon), summing to 39 s.", "Its runs, timed or not, include those on the perfect crystal, and any on an element, but not those behind its hull of competing phases."]}}